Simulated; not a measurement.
{"formula": "CuP4S3Br", "space_group": "P-1", "property": "one free layer's structure and bands, and the energy to peel it off the crystal", "method": {"name": "r²SCAN+rVV10, with HSE06 for the gap that is marked so", "program": "dft", "known_error": "In our tests its exfoliation energies lay within the wide scatter of measurements for three crystals and 35% under the one measurement for a fourth, the gaps of 11 monolayers were on average a fifth narrower than tunnelling spectra give on a substrate (which itself narrows them), and the ionisation energies of three dichalcogenides were within 0.15 eV of the usual values on a substrate, so that with the narrow gaps their affinities came out 0.4 to 0.6 eV too large, while wide-gap BN's ionisation energy was 1.5 eV too small. Those tests were all without HSE06."}, "notes": ["Here k is in the reciprocal vectors of the layer's cell.", "The layer's values leave out spin–orbit coupling.", "The layer was relaxed with about 14 Å of vacuum between its images, keeping its symmetry, and wasn't tested for distortions or unstable vibrations. Its cell is converged to about 0.3% by its stress, with any steps made between relaxations in fixed cells.", "The space group and the ground state are the bulk crystal's, as are the sizes of the errors in the later notes, though their warnings about the method hold for the layer too.", "The remaining notes are on the crystal's structure and ground state.", "r²SCAN+rVV10 puts Cu's and Ag's filled d levels too high, so such a compound's gap is typically 0.6 to 1.1 eV too narrow, and can close."], "caution": "Some of these results are doubtful; see the notes after them.", "structure": {"free_layer": {"layer_group_in_its_standard_setting": "p-1", "cell": {"a": 6.365, "b": 9.183, "gamma": 107.55}, "columns": ["element", "x", "y", "height_Å"], "atoms": [["Cu", 0.5965, 0.6848, -3.122], ["Cu", 0.1842, 0.868, -1.221], ["Cu", 0.8158, 0.132, 1.221], ["Cu", 0.4035, 0.3152, 3.122], ["P", 0.8619, 0.0146, -7.591], ["P", 0.0299, 0.7447, -6.157], ["P", 0.7712, 0.801, -4.92], ["P", 0.118, 0.9565, -4.862], ["P", 0.7267, 0.1322, -2.932], ["P", 0.5974, 0.45, -2.671], ["P", 0.4045, 0.0951, -1.834], ["P", 0.7183, 0.2052, -0.761], ["P", 0.2817, 0.7948, 0.761], ["P", 0.5955, 0.905, 1.834], ["P", 0.4026, 0.55, 2.671], ["P", 0.2733, 0.8678, 2.932], ["P", 0.882, 0.0435, 4.862], ["P", 0.2288, 0.199, 4.92], ["P", 0.9701, 0.2553, 6.157], ["P", 0.1381, 0.9854, 7.591], ["S", 0.9799, 0.8279, -8.043], ["S", 0.607, 0.9051, -6.25], ["S", 0.1046, 0.1299, -6.193], ["S", 0.758, 0.3362, -3.963], ["S", 0.2924, 0.2784, -2.406], ["S", 0.7491, 0.4374, -0.823], ["S", 0.2509, 0.5626, 0.823], ["S", 0.7076, 0.7217, 2.406], ["S", 0.242, 0.6638, 3.963], ["S", 0.8954, 0.8701, 6.193], ["S", 0.393, 0.0949, 6.25], ["S", 0.0201, 0.1721, 8.043], ["Br", 0.2167, 0.6816, -2.906], ["Br", 0.7907, 0.8355, -1.219], ["Br", 0.2093, 0.1645, 1.219], ["Br", 0.7833, 0.3184, 2.906]], "relaxed_in": "r²SCAN+rVV10"}, "bulk_crystal": {"cell": {"a": 6.328, "b": 9.208, "c": 15.535, "alpha": 98.8, "beta": 97.76, "gamma": 106.6}, "sites": [["Cu", "2i", -0.004, 0.1087, 0.292], ["Cu", "2i", 0.3546, 0.6582, 0.582], ["P", "2i", 0.0127, 0.8862, 0.3234], ["P", "2i", 0.1174, 0.1859, 0.1744], ["P", "2i", 0.1386, 0.3598, 0.0057], ["P", "2i", 0.1351, 0.5621, 0.3062], ["P", "2i", 0.154, 0.4468, 0.6215], ["P", "2i", 0.1931, 0.6851, 0.4503], ["P", "2i", 0.3476, 0.1114, 0.0925], ["P", "2i", 0.4661, 0.3443, 0.1865], ["S", "2i", 0.0834, 0.7305, 0.9113], ["S", "2i", 0.1344, 0.7419, 0.2381], ["S", "2i", 0.2219, 0.915, 0.4463], ["S", "2i", 0.2508, 0.1666, 0.9702], ["S", "2i", 0.2845, 0.2759, 0.6596], ["S", "2i", 0.4149, 0.4986, 0.1059], ["Br", "2i", 0.249, 0.3042, 0.4186], ["Br", "2i", 0.3772, 0.8882, 0.6917]], "relaxed_in": "r²SCAN+rVV10", "starting_structure": "a calculated one from the Materials Project"}}, "values": {"exfoliation_energy_meV_per_Å2": 18.2, "exfoliation_energy_meV_per_atom": 28, "layer_band_gap_eV": 2.04, "layer_gap_is_direct": false, "layer_least_direct_gap_eV": 2.27, "layer_valence_top_at": "Γ", "layer_conduction_bottom_at": "a point near k = (0.4, −0.5)", "layer_band_gap_hse06_eV": 2.95, "layer_ionisation_energy_eV": 5.38, "layer_electron_affinity_eV": 3.34, "layer_magnetic_order": "none", "layer_thickness_between_outermost_nuclei_Å": 16.09, "layer_strain_when_freed_percent": {"least": -1.1, "greatest": 0.9}, "layer_spacing_in_the_crystal_Å": 15.08, "shortest_contact_between_layers_Å": 3.52}, "ground_state": {"method": "r²SCAN+rVV10", "program": "dft", "energy_above_hull_meV_per_atom": 0, "magnetic_order": "none"}, "notes_on_the_results": {"notes": ["Where the edges lie is less sure than the gap, since other valleys may come close.", "In HSE06, by the DFT code, at the same positions and without spin–orbit coupling, the layer's gap is 2.95 eV, indirect by 0.24 eV. The crystal's gap in HSE06 is 2.93 eV.", "The shortest contact between the crystal's layers is P–P, which may be partly a chemical bond, unlike those in the van der Waals crystals of our tests."]}, "run_times": {"this_property": ["r²SCAN+rVV10 single point, 9 runs (36 atoms): from 13 s (24 k-points) to 17 s (12 k-points, cell with vacuum) on 16 vCPUs (AMD EPYC), summing to 2.3 min.", "r²SCAN+rVV10 relaxation in a fixed cell, 5 runs (36 atoms, 12 k-points, cell with vacuum): from 29 s (6 steps) to 42 s (7 steps) on 16 vCPUs (AMD EPYC), summing to 3.0 min.", "r²SCAN+rVV10 single point with band energies, 2 runs (36 atoms, 12 k-points, cell with vacuum): 57 s (bands at 49 k-points) and 71 s (bands at 58 k-points) on 16 vCPUs (AMD EPYC).", "HSE06 single point with band energies, 2 runs (36 atoms): 31 s (8 k-points, bands at 4 k-points) and 63 s (6 k-points, bands at 3 k-points, cell with vacuum) on 32 vCPUs (AMD EPYC).", "Together these used 2.8 vCPU-hours."]}}